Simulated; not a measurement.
{"formula": "AgCd2AlTe4", "space_group": "I-42m", "property": "electronic permittivity and Born charges", "method": {"name": "HSE06 perturbation theory, with the ions held, on the structure from r²SCAN+rVV10", "program": "dft", "known_error": "In our tests of HSE06 on 19 crystals without moments, the electronic permittivity was typically 2% from the measured one, and at worst 35% too low."}, "notes": ["The structure's stability wasn't tested in HSE06.", "The values leave out spin–orbit coupling.", "The remaining notes are on the crystal's structure and ground state.", "r²SCAN+rVV10 puts Cu's and Ag's filled d levels too high, so such a compound's gap is typically 0.6 to 1.1 eV too narrow, and can close.", "With spin–orbit coupling a gap in r²SCAN+rVV10 is usually too narrow, so it needn't be nearer the real one than the gap without."], "caution": "Some of these results are doubtful; see the notes after them.", "structure": {"cell": {"a": 6.431, "c": 12.524}, "sites": [["Ag", "2a", 0, 0, 0], ["Cd", "4d", 0, 0.5, 0.25], ["Al", "2b", 0, 0, 0.5], ["Te", "8i", 0.239, 0.239, 0.3825]], "relaxed_in": "r²SCAN+rVV10", "starting_structure": "a calculated one, made by putting other elements into a structure from the Materials Project or the Crystallography Open Database and relaxing it with the learned potential PET-OMat"}, "values": {"electronic_permittivity": null, "refractive_index": null, "principal_refractive_indices": null, "birefringence": null, "reflectance_below_the_gap": null, "electronic_polarisability_Å3_per_formula_unit": null, "electronic_permittivity_tensor": null, "born_charges_e": null}, "ground_state": {"method": "r²SCAN+rVV10", "program": "dft", "energy_above_hull_meV_per_atom": 1, "magnetic_order": "none"}, "notes_on_the_results": {"notes": ["The numbers that follow are only as calculated, and are too unsure to count as results. The response to a field didn't converge with the k-points of our usual mesh, and a run on a finer one gave no result.", "Electronic permittivity ε∞, with the ions held: 6.77 in the plane of a and b and 6.70 along c, with a mean of 6.75. Well below the gap and above the vibrations, the mean gives a refractive index of 2.598, and the birefringence is 0.015, with the lower index for a field along c.", "Born charges in e, as means over directions: Ag +1.10 (principal values +0.88, +1.21 and +1.21), Cd +2.23, Al +2.41, Te −1.99 (principal values −2.46, −2.04 and −1.47).", "Where the gap without exact exchange is narrow or closed, as it is here, HSE06's electronic permittivity can be far off."]}, "run_times": {"this_property": ["HSE06 single point (8 atoms, 32 k-points): 22 s on 16 vCPUs (AMD EPYC).", "HSE06 DFPT permittivity and Born charges with their ground state (8 atoms, 32 k-points): 16 min on 16 vCPUs (AMD EPYC).", "r²SCAN DFPT permittivity and Born charges with their ground state (8 atoms, 32 k-points): 66 s on 4 vCPUs (AMD EPYC).", "r²SCAN DFPT permittivity and Born charges with their ground state (8 atoms, 5×5×5 k-mesh, 10×10×10 k-mesh for the field's response in a reduced basis): 2.6 min on 16 vCPUs (AMD EPYC).", "HSE06 DFPT permittivity and Born charges with their ground state, unfinished (8 atoms, 147 k-points): 5.0 h on 16 vCPUs (AMD EPYC).", "Together these used 85 vCPU-hours."]}}